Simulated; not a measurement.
{"material": "amorphous SiO₂/largely crystalline HfO₂ with an oxide layer of 50% Li and 50% Sn, at 3.6×10¹⁴ cations/cm²", "family": "thinner and thicker dipole layers between amorphous silica and largely crystalline hafnia", "design": {"dopant": "Sn", "codopant": "Li", "share": 50, "cations": 4}, "added_cations_1e14_per_cm2": {"Li": 1.81, "Sn": 1.81}, "method": "Learned potentials made this structure. NEP89 quenched the two films, and PET-MAD relaxed them, and then, with every mass set to 25 u, melted the middle of the stack at 5000 K, held it at 3200 K for 4.5 ps, cooled it to 1400 K in 9 ps and then to 100 K, and relaxed it. r²SCAN at 500 eV (PAW, Γ point, dipole correction) then relaxed it for up to 12 steps, towards 0.12 eV/Å. Atoms tagged 0 stayed where the potentials put them, and those tagged 2 moved as one body. The undoped stacks' and crystalline oxides' values were calculated beforehand in the DFT code, with the same PAW files. A threshold shift is the vacuum step of a blank, which is the same stack with a layer of HfO₂, less this stack's. The blank's layer has as many cations as this one. What HSE06 adds to the blank is taken from a blank with eight. No cell was tested for whether bonds still join the silica to the hafnia.", "check_against_measurements": "At this dose the method failed its check. With La, Al and Y, mean shifts from the blank were 0.165 V off, where predicting no shift gives 0.166, though the three came out in the measured order. From the stack with no layer, which wasn't the check's zero, they were 0.05 V off. The measured values were interpolated or scaled from other doses, and the other elements and quantities are unchecked at this one. No measured shift was compared for Li. No measured shift was compared for Sn.", "limits": "There is no silicon channel, gate metal or fixed charge, and the layer was put at the interface by hand. The potentials have no explicit long-range electrostatics. PET-MAD's energies favour large dipoles more than r²SCAN's do, so it probably exaggerates differences between layers. The slab's free faces can set its gap. The melt's height is fixed by an assumed volume for each oxide, which the added thickness mostly repeats.", "note": "This is one small glass. Its step scatters from glass to glass by 0.6 to 1.2 V, depending on the layer, so only the mean of many is a prediction. A state's shares are as the DFT code divides it among the atoms, and another division would give other shares.", "zero_of_the_shifts": "The blank only adds HfO₂ to HfO₂, which should shift nothing, yet its vacuum step lies 0.21 ± 0.05 V from that of the stack with no layer, for an unknown cause. So the zero of these shifts is unsure by about that much, and those from the blank were mostly more negative than the measured ones.", "threshold_shift_of_all_cells_V": {"mean": -0.306, "standard_error": 0.077, "cells": 124, "mean_from_the_stack_with_no_layer": -0.094}, "r2SCAN": {"vacuum_step_hafnia_less_silica_eV": -0.365, "slab_gap_eV": 3.965, "highest_filled_state_shares": {"O": 0.95, "Si": 0.0, "Hf": 0.05, "Li": 0.0, "Sn": 0.0}, "lowest_empty_state_shares": {"O": 0.6, "Si": 0.06, "Hf": 0.09, "Li": 0.01, "Sn": 0.24}, "threshold_shift_V": -1.016, "largest_force_left_eV_per_angstrom": 0.049, "dopants": {"Li": {"effective_coordination_number": 2.55, "oxygen_bond_angstrom": 1.933, "share_of_its_oxygens_on_Si": 1.0, "share_of_its_oxygens_on_Hf": 0.0}, "Sn": {"effective_coordination_number": 4.91, "oxygen_bond_angstrom": 2.003, "share_of_its_oxygens_on_Si": 0.5, "share_of_its_oxygens_on_Hf": 0.6}}, "Si_O_Si_bridges": 44, "oxygens_on_one_Si": 9, "O_O_bonds": 0}, "structure_from_the_learned_potentials": {"cell_angstrom": [10.5, 10.5, 27.0], "elements": "O O Si O O O O O O O Si O O O Si Si O O Si Si O O Si Si O O Si O Si Si O Si Si Si Si Si O Si Si O Si O Si O O O O O Si O O O O O O Si O O O O O O O Si O O Si O O O O O Hf O O Hf O O O O O Hf Hf Hf O Hf O O O O Hf O O O Hf O O Hf Hf O O O O O O O Hf O O O Hf Hf Hf O O O O O O O O Hf O O O Hf Hf Hf O Hf O Hf O O Hf O O O O Hf Hf Hf O O Li Sn Li Sn O O O O O", "tags": "010111010010110100001001011111000111000000000101000011110111110111111000211212212211112222212211112211211212211121122121221121121222211211221221111111111", "positions_angstrom": [[8.918, 8.432, 8.226], [1.057, 9.025, 12.639], [9.775, 1.052, 6.993], [7.995, 10.256, 9.953], [9.484, 8.333, 11.015], [5.56, 0.485, 10.88], [4.837, 8.443, 7.824], [10.3, 6.839, 13.026], [6.283, 1.078, 8.44], [0.777, 1.049, 6.405], [6.23, 7.933, 11.505], [5.702, 6.305, 5.396], [0.763, 0.323, 10.935], [4.544, 6.471, 9.738], [7.134, 6.383, 6.268], [1.538, 0.083, 12.355], [3.78, 4.45, 5.141], [2.109, 9.531, 5.28], [1.842, 8.138, 6.122], [5.511, 2.351, 7.794], [7.028, 8.964, 12.389], [2.535, 3.349, 7.095], [4.111, 5.93, 5.792], [7.829, 3.831, 10.174], [6.579, 3.515, 7.572], [9.179, 9.17, 13.759], [0.4, 1.474, 9.865], [6.136, 4.014, 13.097], [10.003, 8.403, 12.621], [8.423, 8.704, 9.787], [4.159, 5.885, 7.416], [8.142, 3.76, 7.294], [2.794, 3.078, 8.664], [9.742, 3.438, 12.122], [3.305, 5.61, 10.446], [0.065, 5.618, 14.142], [8.94, 2.442, 6.693], [2.239, 0.499, 5.978], [9.228, 8.556, 6.636], [8.087, 7.658, 5.866], [5.133, 6.892, 8.259], [8.111, 5.044, 6.269], [3.501, 2.99, 5.83], [4.367, 2.756, 8.863], [4.866, 2.257, 6.32], [10.379, 2.66, 10.842], [2.849, 6.98, 5.473], [6.372, 4.501, 10.387], [3.508, 9.333, 8.154], [3.264, 0.193, 7.26], [6.653, 6.576, 7.81], [2.259, 8.384, 7.691], [7.003, 7.908, 10.055], [2.202, 6.505, 11.122], [4.128, 4.849, 11.757], [4.269, 10.034, 11.048], [0.204, 7.961, 6.178], [2.613, 4.452, 9.54], [7.554, 2.248, 10.399], [6.266, 6.456, 12.105], [4.682, 8.513, 11.485], [3.154, 0.014, 12.1], [8.663, 4.085, 8.805], [6.848, 0.87, 9.951], [3.471, 9.835, 9.66], [8.754, 4.505, 11.331], [5.801, 4.955, 11.836], [1.789, 1.97, 9.209], [5.565, 10.345, 14.477], [9.102, 10.183, 6.384], [2.8, 1.732, 5.048], [9.939, 0.973, 8.612], [10.416, 8.009, 21.526], [1.512, 8.082, 17.501], [8.198, 2.469, 17.93], [6.915, 2.762, 21.528], [1.931, 5.289, 18.168], [1.668, 4.055, 21.9], [3.415, 1.286, 20.138], [5.207, 10.064, 18.106], [10.414, 9.261, 19.942], [3.415, 2.76, 21.526], [4.919, 1.332, 15.588], [10.475, 9.303, 17.878], [7.087, 7.341, 15.112], [8.472, 6.365, 16.422], [8.666, 1.616, 21.952], [3.415, 6.537, 20.14], [6.916, 6.536, 20.14], [8.664, 9.305, 21.9], [8.666, 5.424, 20.427], [9.004, 5.104, 14.623], [10.416, 6.539, 20.136], [1.664, 1.614, 21.95], [1.258, 1.429, 15.598], [7.06, 2.099, 15.425], [3.226, 0.235, 16.123], [6.839, 3.834, 17.856], [3.416, 8.01, 21.527], [5.165, 1.614, 21.952], [8.712, 10.448, 18.335], [0.302, 4.392, 12.898], [10.415, 1.288, 20.14], [0.015, 6.435, 15.735], [10.484, 0.038, 16.308], [5.166, 6.864, 21.952], [3.572, 4.612, 14.063], [6.914, 9.26, 19.944], [10.414, 4.011, 19.946], [10.049, 2.43, 15.616], [7.071, 9.135, 17.867], [8.707, 1.27, 16.526], [6.917, 8.009, 21.527], [3.998, 2.707, 14.516], [7.563, 10.065, 16.123], [5.161, 4.055, 21.901], [8.662, 4.056, 21.902], [1.306, 1.066, 13.591], [6.916, 1.287, 20.14], [3.74, 7.625, 16.61], [8.668, 6.864, 21.952], [5.165, 0.174, 20.427], [6.452, 7.347, 17.501], [2.17, 2.66, 16.851], [3.415, 4.011, 19.942], [3.441, 3.764, 17.833], [5.3, 6.365, 16.181], [1.664, 0.175, 20.425], [3.616, 4.97, 16.151], [5.165, 5.425, 20.428], [5.165, 9.304, 21.9], [8.664, 0.176, 20.427], [6.915, 4.009, 19.944], [1.696, 10.464, 18.369], [3.29, 9.415, 17.654], [1.663, 9.305, 21.898], [8.805, 2.583, 13.094], [8.973, 8.014, 17.462], [3.416, 9.259, 19.943], [10.416, 2.76, 21.528], [1.962, 6.373, 16.553], [1.664, 5.425, 20.428], [1.664, 6.864, 21.952], [8.354, 5.288, 18.103], [0.456, 5.937, 11.398], [7.202, 9.195, 14.326], [2.691, 7.917, 12.151], [7.653, 3.643, 14.347], [4.669, 6.155, 14.253], [6.825, 4.822, 15.99], [5.14, 5.127, 18.23], [1.76, 5.5, 14.471], [5.102, 2.59, 17.344]]}, "structure_after_r2SCAN": {"cell_angstrom": [10.5, 10.5, 27.0], "elements": "O O Si O O O O O O O Si O O O Si Si O O Si Si O O Si Si O O Si O Si Si O Si Si Si Si Si O Si Si O Si O Si O O O O O Si O O O O O O Si O O O O O O O Si O O Si O O O O O Hf O O Hf O O O O O Hf Hf Hf O Hf O O O O Hf O O O Hf O O Hf Hf O O O O O O O Hf O O O Hf Hf Hf O O O O O O O O Hf O O O Hf Hf Hf O Hf O Hf O O Hf O O O O Hf Hf Hf O O Li Sn Li Sn O O O O O", "tags": "010111010010110100001001011111000111000000000101000011110111110111111000211212212211112222212211112211211212211121122121221121121222211211221221111111111", "positions_angstrom": [[8.918, 8.432, 8.226], [1.095, 8.974, 12.583], [9.775, 1.052, 6.993], [8.003, 10.247, 9.938], [9.508, 8.294, 10.951], [5.573, 0.467, 10.876], [4.837, 8.443, 7.824], [10.337, 6.783, 12.93], [6.283, 1.078, 8.44], [0.777, 1.049, 6.405], [6.245, 7.894, 11.444], [5.702, 6.305, 5.396], [0.788, 0.269, 10.874], [4.545, 6.463, 9.726], [7.134, 6.383, 6.268], [1.557, 0.03, 12.293], [3.78, 4.45, 5.141], [2.109, 9.531, 5.28], [1.842, 8.138, 6.122], [5.511, 2.351, 7.794], [7.078, 8.933, 12.279], [2.535, 3.349, 7.095], [4.111, 5.93, 5.792], [7.836, 3.812, 10.166], [6.579, 3.515, 7.572], [9.215, 9.121, 13.667], [0.431, 1.442, 9.835], [6.205, 3.926, 12.962], [10.043, 8.348, 12.545], [8.419, 8.694, 9.773], [4.159, 5.885, 7.416], [8.142, 3.76, 7.294], [2.794, 3.078, 8.664], [9.788, 3.391, 12.066], [3.318, 5.591, 10.427], [0.117, 5.564, 14.045], [8.94, 2.442, 6.693], [2.239, 0.499, 5.978], [9.228, 8.556, 6.636], [8.087, 7.658, 5.866], [5.133, 6.892, 8.259], [8.111, 5.044, 6.269], [3.501, 2.99, 5.83], [4.367, 2.756, 8.863], [4.866, 2.257, 6.32], [10.416, 2.642, 10.777], [2.849, 6.98, 5.473], [6.388, 4.504, 10.306], [3.508, 9.333, 8.154], [3.264, 0.193, 7.26], [6.653, 6.576, 7.81], [2.259, 8.384, 7.691], [6.992, 7.897, 9.986], [2.235, 6.491, 11.126], [4.154, 4.781, 11.676], [4.295, 10.002, 11.045], [0.204, 7.961, 6.178], [2.588, 4.454, 9.519], [7.56, 2.234, 10.399], [6.297, 6.418, 12.033], [4.702, 8.479, 11.47], [3.177, -0.018, 12.087], [8.663, 4.085, 8.805], [6.855, 0.859, 9.949], [3.489, 9.823, 9.657], [8.768, 4.464, 11.324], [5.82, 4.921, 11.769], [1.821, 1.936, 9.182], [5.613, 10.268, 14.315], [9.102, 10.183, 6.384], [2.8, 1.732, 5.048], [9.939, 0.973, 8.612], [10.501, 7.907, 21.35], [1.589, 7.985, 17.358], [8.273, 2.371, 17.783], [7.0, 2.659, 21.352], [2.015, 5.191, 18.018], [1.754, 3.952, 21.724], [3.501, 1.184, 19.963], [5.28, 9.965, 17.916], [10.499, 9.158, 19.766], [3.501, 2.657, 21.35], [4.97, 1.241, 15.445], [10.547, 9.204, 17.712], [7.12, 7.249, 14.932], [8.51, 6.289, 16.281], [8.751, 1.513, 21.777], [3.501, 6.434, 19.965], [7.002, 6.434, 19.964], [8.749, 9.202, 21.724], [8.751, 5.321, 20.252], [9.063, 5.022, 14.506], [10.502, 6.436, 19.961], [1.75, 1.511, 21.775], [1.327, 1.325, 15.501], [7.133, 2.004, 15.278], [3.285, 0.125, 15.948], [6.916, 3.73, 17.7], [3.501, 7.908, 21.352], [5.25, 1.511, 21.776], [8.79, 10.356, 18.161], [0.372, 4.344, 12.798], [10.5, 1.185, 19.964], [0.065, 6.376, 15.615], [10.542, -0.083, 16.129], [5.251, 6.761, 21.776], [3.589, 4.507, 13.946], [7.0, 9.157, 19.768], [10.5, 3.908, 19.77], [10.15, 2.36, 15.54], [7.148, 9.034, 17.711], [8.781, 1.185, 16.377], [7.002, 7.906, 21.351], [4.068, 2.606, 14.352], [7.608, 9.988, 15.98], [5.246, 3.952, 21.725], [8.747, 3.954, 21.726], [1.307, 1.051, 13.485], [7.001, 1.184, 19.965], [3.799, 7.533, 16.429], [8.753, 6.761, 21.777], [5.251, 0.071, 20.252], [6.552, 7.238, 17.314], [2.274, 2.573, 16.699], [3.5, 3.908, 19.766], [3.53, 3.673, 17.68], [5.352, 6.272, 16.022], [1.749, 0.072, 20.249], [3.673, 4.877, 16.001], [5.25, 5.322, 20.252], [5.25, 9.202, 21.725], [8.749, 0.073, 20.251], [7.0, 3.906, 19.768], [1.77, 10.379, 18.18], [3.36, 9.313, 17.488], [1.749, 9.202, 21.722], [8.873, 2.504, 13.025], [9.034, 7.932, 17.304], [3.501, 9.156, 19.767], [10.501, 2.658, 21.352], [2.023, 6.284, 16.421], [1.75, 5.322, 20.252], [1.749, 6.761, 21.777], [8.426, 5.184, 17.929], [0.506, 5.876, 11.338], [7.242, 9.113, 14.21], [2.741, 7.853, 12.222], [7.693, 3.574, 14.228], [4.719, 6.027, 14.092], [6.878, 4.727, 15.828], [5.22, 5.04, 18.054], [1.812, 5.452, 14.351], [5.182, 2.496, 17.185]]}, "run_times": ["melt and quench of 2 cells with the learned potential PET-MAD, 64 runs (153 atoms): 2,410 to 6,810 s each on 4 vCPUs (AMD EPYC, Intel Xeon).", "r²SCAN relaxation, 128 runs (153 atoms): 100 to 807 s each on 16 vCPUs (AMD EPYC, Intel Xeon).", "HSE06 single point, 4 runs (153 atoms): 536 to 932 s each on 16 vCPUs (AMD EPYC, Intel Xeon)."]}